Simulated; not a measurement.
{"formula": "Nb2Fe3Ir", "space_group": "P6_3/mmc", "property": "magnetocrystalline anisotropy and orbital moments", "method": {"name": "r²SCAN with spin–orbit coupling, in the projected form, by second variation, summed by tetrahedra, without the spins' canting", "program": "dft", "known_error": "On 20 ferromagnetic metals in our tests, given their measured structures and orders, it had the measured easy direction for 16 and the anisotropy constant within a factor of two for 10, but another order can reverse its sign. r²SCAN has no unique form for spins that can tilt. On 60 random magnets with small cells, in the DFT code but with smearing, older PAW data and coarser k-meshes, the spin–orbit part in its multicollinear form, which we trust less, differed from the projected form's by a median of 21%, and had the other sign for 6."}, "notes": ["With so heavy an element, second variation can be a third off a self-consistent result.", "The anisotropy is for 0 K, and includes the dipolar energy. We haven't tested the orbital moments against measurements.", "The remaining notes are on the crystal's structure and ground state.", "r²SCAN puts the magnetic metals Cr, Fe and Co too low in energy beside many of their compounds, so one that has been made can seem unstable, most of all where that element is among its competing phases.", "r²SCAN can give a metal moments that are too large, or that the real one lacks, and can choose the wrong order."], "structure": {"cell": {"a": 4.918, "c": 8.184}, "sites": [["Nb", "4f", "1/3", "2/3", 0.0561], ["Fe", "6h", 0.827, 0.654, 0.25], ["Ir", "2a", 0, 0, 0]], "relaxed_in": "r²SCAN", "starting_structure": "a calculated one, made by putting other elements into a structure from the Materials Project or the Crystallography Open Database and relaxing it with the learned potential PET-OMat"}, "values": {"anisotropy_constant_MJ_per_m3": -7.07, "anisotropy_energy_meV_per_magnetic_atom": -1.3, "easy_plane_at_right_angles_to": "c", "direction_is_clear_of_the_k_point_error": true, "orbital_moments_μB": {"spins along c": {"Nb": 0.019, "Fe": 0.071}, "spins along a": {"Nb": 0.009, "Fe": 0.09}}}, "ground_state": {"method": "r²SCAN", "program": "dft", "energy_above_hull_meV_per_atom": 54, "magnetic_order": "antiferromagnetic"}, "notes_on_the_results": {"notes": ["In the calculated order, spins are parallel out to 4.26 Å, and opposed in all of the Fe–Fe pairs at 4.35 Å and in none at 4.92 Å. The real crystal's pattern can be another.", "Spin–orbit coupling is added to the collinear state by second variation. In r²SCAN the spin moments within atomic spheres are Fe ±2.72 μB.", "The spins lie in the plane at right angles to c. Along c they cost 1.26 meV per magnetic atom more, so K = −7.07 MJ/m³, to within about 0.35 from the k-points and how they are summed.", "In meV per magnetic atom, the energy along a less that along c is made of −0.99 from spin–orbit coupling in second variation with smearing, −0.13 from removing the smearing and −0.14 from the dipolar fields between the atoms (without a sample's shape). Half the change in each element's spin–orbit energy is Nb +0.03, Fe −0.04, Ir −0.91. That splits what two elements cause together equally between them, and would add up to the first part if second order were exact.", "Orbital moments are means over a site's atoms, projected on orthogonalised (Löwdin) atomic orbitals, in second variation, and positive where parallel to the atom's spin.", "The dipolar part is summed over the spin density of the run without spin–orbit coupling. It leaves out each atom's field on itself, taking an atom to be all the points that lie nearest to it.", "In its projected form, r²SCAN sees the spin density only along the direction that is being tested, so a tilt of the spins away from that direction has no exchange field. Symmetry lets the spins cant when they lie along some of these directions. The projected form leaves out the energy of that canting, which can exceed the whole anisotropy, and reverse its sign.", "The finest k-mesh has 8,640 points. The directions' energies are summed on it by tetrahedra, which have no smearing but converge more slowly with the k-mesh. The density, the spin and orbital moments and the elements' shares have a Gaussian smearing of 0.1 eV. The PAW data and the cutoff, of 627 eV, are the defaults of the DFT code."]}, "run_times": {"this_property": ["r²SCAN single point (12 atoms, 320 k-points, spin-polarised): 38 s on 4 vCPUs (Intel Xeon).", "NumPy and SciPy, dipolar sum over the spin density: 6 s on 4 vCPUs (Intel Xeon).", "r²SCAN single point with force-theorem magnetic anisotropy, continued from the converged state, 2 runs (12 atoms, 320 k-points, spin-polarised): 6.7 min (2,560-point k-mesh for the non-self-consistent bands) and 16 min (8,640-point k-mesh for the non-self-consistent bands) on 4 vCPUs (Intel Xeon).", "Together these used 92 vCPU-minutes."]}}